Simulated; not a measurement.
{"formula": "Sr2LaTaO6", "space_group": "P2_1/c", "property": "elastic stiffness", "method": {"name": "r²SCAN, from the stresses under strains of about 1% with the atoms relaxed, at 0 K", "program": "dft", "known_error": "In our tests of r²SCAN on semiconductors and insulators without moments, the bulk modulus was typically 6% from the measured one (167 crystals), and the shear modulus 4%, mostly too high (57)."}, "notes": ["The constants are the independent ones, in Voigt's notation, with x along a and y in the plane of a and b.", "The first three moduli are a polycrystal's, as Hill's means of Reuss's and Voigt's bounds, and they give the sound speeds and the Debye temperature. The hydrostatic bulk modulus is a single crystal's, in the limit of zero pressure. The minimum conductivity is Cahill's estimate of what vibrations alone would carry in the same solid fully disordered, at high temperature, and isn't the crystal's.", "An elastically stable crystal can still have unstable vibrations.", "The values leave out spin–orbit coupling.", "The remaining notes are on the crystal's structure and ground state.", "In a wide-gap oxide of Ti, V, Nb, Ta, Mo or W, the gap in r²SCAN is typically 0 to 15% below the measured edge of absorption, by our tests."], "structure": {"cell": {"a": 5.889, "b": 6.069, "c": 10.254, "beta": 124.73}, "sites": [["Sr", "4e", 0.2606, 0.0467, 0.7475], ["La", "2a", 0, 0, 0], ["Ta", "2d", 0.5, 0, 0.5], ["O", "4e", 0.1748, 0.0415, 0.2751], ["O", "4e", 0.2741, 0.6826, 0.048], ["O", "4e", 0.3829, 0.2286, 0.0601]], "relaxed_in": "r²SCAN", "starting_structure": "a calculated one from the Alexandria database"}, "values": {"bulk_modulus_GPa": 134, "shear_modulus_GPa": 59.3, "young_modulus_GPa": 155, "poisson_ratio": 0.31, "elastically_stable": true, "elastic_constants_GPa": {"C11": 203, "C12": 115, "C13": 85.5, "C22": 221, "C23": 80.6, "C33": 224, "C44": 62.2, "C55": 52.6, "C66": 68.8, "C15": -3.0, "C25": 15.0, "C35": -15.3, "C46": 9.3}, "density_g_per_cm3": 6.52, "hydrostatic_bulk_modulus_GPa": 134, "bulk_modulus_bounds_GPa": [134, 134], "shear_modulus_bounds_GPa": [57.5, 61.2], "universal_anisotropy_index": 0.32, "bulk_over_shear_modulus": 2.26, "young_moduli_along_x_y_z_GPa": [133, 144, 175], "linear_compressibilities_along_x_y_z_per_TPa": [2.54, 2.19, 2.74], "longitudinal_sound_speed_km_per_s": 5.72, "transverse_sound_speed_km_per_s": 3.02, "mean_sound_speed_km_per_s": 3.37, "debye_temperature_K": 407, "minimum_lattice_thermal_conductivity_W_per_m_K": 1.1}, "ground_state": {"method": "r²SCAN", "program": "dft", "energy_above_hull_meV_per_atom": 5, "magnetic_order": "none"}, "run_times": {"this_property": ["r²SCAN relaxation in a fixed cell for the elastic constants, 9 runs (20 atoms, 72 k-points): from 10 s (1 step) to 28 s (4 steps) on 16 vCPUs (AMD EPYC), summing to 2.8 min."]}}